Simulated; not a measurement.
{"formula": "YAgOS", "space_group": "Pcca", "property": "band gap", "method": {"name": "HSE06, without phonons or spin–orbit coupling, but for the values that name the coupling", "program": "dft", "known_error": "In our tests on 80 compounds of Cu or Ag, HSE06 missed the measured gap by 0.35 eV on average, and was usually too narrow."}, "notes": ["Coordinates of k are in the reciprocal axes of the conventional cell."], "values": {"band_gap_eV": 3.23, "gap_type": "indirect, but nearly direct", "valence_top_at": "zone-boundary point k = (0, 0.5, 0)", "conduction_bottom_at": "Γ", "least_direct_gap_eV": 3.25, "least_direct_gap_at": "zone-boundary point k = (0, 0.5, 0)", "band_gap_with_spin_orbit_eV": 3.22}, "structure": {"cell": {"a": 5.407, "b": 9.302, "c": 5.518}, "sites": [["Ag", "4d", 0.25, 0, 0.1328], ["Y", "4c", 0, 0.3796, 0.25], ["O", "4e", 0.25, 0.5, 0.001], ["S", "4c", 0, 0.787, 0.25]], "relaxed_in": "r²SCAN", "starting_structure": "a calculated one from the Open Quantum Materials Database"}, "ground_state": {"method": "r²SCAN", "program": "dft", "energy_above_hull_meV_per_atom": 52, "band_gap_eV": 2.62, "magnetic_order": "none"}, "notes_on_the_results": {"notes": ["The gap with spin–orbit coupling is HSE06's, less the 0.01 eV that the coupling takes from the gap in r²SCAN on this structure.", "The remaining notes are on the crystal's structure and ground state.", "The crystal's relaxation began in space group Pba2 with 16 atoms in the primitive cell, and ended within 0.03 Å of the higher symmetry of space group Pcca."]}, "run_times": {"this_property": ["HSE06 single point with band energies (16 atoms, 54 k-points, bands at 8 k-points): 23 s on 16 vCPUs (AMD EPYC).", "r²SCAN+SOC single point with band energies (16 atoms, 36 k-points, with a search for the band edges over many further k-points): 20 s on 16 vCPUs (Intel Xeon).", "Together these used 11 vCPU-minutes.", "Of these, the runs added for a study of the band edges with spin–orbit coupling (methods run: r²SCAN+SOC) used 5.3 vCPU-minutes.", "A calculation may also rest on runs that weren't added for it."]}}